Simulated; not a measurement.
{"formula": "Ca3Mg2Cu7", "space_group": "R-3m", "property": "plasma frequency and Fermi velocity", "method": {"name": "r²SCAN", "program": "The DFT code and BoltzTraP2 26.3.1", "known_error": "In our tests on 28 metals, its plasma frequencies missed the measured ones by 13% in the median and were mostly too high, most of all in the magnets Fe and FeSn, at 1.7 and 2.6 times the measured."}, "notes": ["BoltzTraP2 interpolated the bands from 826 irreducible k-points. The sums over the Fermi surface are at 300 K, without spin–orbit coupling. The plasma frequency is Drude's, unscreened. All electrons are taken to have one mean free path λ, which isn't calculated. Correlations that make electrons heavier are left out."], "structure": {"cell": {"a": 5.372, "c": 25.284}, "sites": [["Ca", "3a", 0, 0, 0], ["Ca", "6c", 0, 0, 0.1403], ["Mg", "6c", 0, 0, 0.3315], ["Cu", "3b", 0, 0, 0.5], ["Cu", "18h", 0.1635, 0.8365, 0.4193]], "relaxed_in": "r²SCAN", "starting_structure": "a calculated one from the Alexandria database"}, "values": {"plasma_frequency_eV": 5.04, "rms_fermi_velocity_1e5_m_per_s": 5.82, "resistivity_times_mean_free_path_1e-16_ohm_m2": 13.1, "lowest_plasma_frequency_eV": 4.63, "highest_plasma_frequency_eV": 5.79, "resistivity_times_mean_free_path_along_best_axis_1e-16_ohm_m2": 9.93, "resistivity_times_mean_free_path_along_worst_axis_1e-16_ohm_m2": 15.6}, "ground_state": {"method": "r²SCAN", "program": "dft", "energy_above_hull_meV_per_atom": 57, "magnetic_order": "none"}, "notes_on_the_results": {"notes": ["The plasma frequency is 4.63 eV in the ab plane and 5.79 along c, with a root mean square of 5.04. On their own k-mesh, these sums have 0.51 states per eV and atom at the Fermi level.", "The resistivity times λ is 15.6 × 10⁻¹⁶ Ω m² in the ab plane and 9.93 along c, with a harmonic mean of 13.1."]}, "run_times": {"this_property": ["r²SCAN single point with band energies (12 atoms, 242 k-points, bands at 48 k-points): 17 s on 4 vCPUs (AMD EPYC).", "r²SCAN single point with band energies, 6 runs (12 atoms, 242 k-points): from 12 s (bands at 132 k-points) to 47 s (bands at 826 k-points) on 16 vCPUs (AMD EPYC), summing to 2.3 min.", "BoltzTraP2, band interpolation and Boltzmann transport, 4 runs (12 atoms): from 7 s (10 bands, 48 irreducible k-points) to 10 s (10 bands, 826 irreducible k-points) on 4 vCPUs (AMD EPYC), summing to 33 s.", "Together these used 41 vCPU-minutes."]}}